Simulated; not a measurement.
{"formula": "InMoO4", "space_group": "P2_1/c", "property": "magnetic ordering temperature, exchange couplings and magnons", "method": {"name": "r²SCAN+U (U = 2.7 eV on Mo) fit to collinear orders' energies, with a classical Monte Carlo", "program": "The DFT code and UppASD 6.0.2", "known_error": "On oxides and fluorides with a U it was mostly too low, and came within a quarter of the measured ordering temperature for 7 of 9 in our first test but only 1 of 11 in a second, where it gave 0.1 to 2 times the measured one, and it was far too high for a ferromagnetic iodide."}, "notes": ["The couplings are from the energies of collinear orders, with the relaxed crystal held. 23 runs were made, in cells of up to 48 atoms. The k-meshes have 16 to 32 points.", "The Curie–Weiss temperature is much rougher than an ordering temperature, and can have the wrong sign where couplings compete.", "A coupling's neighbours are the number of such pairs that an atom of its first site has, on average.", "With the same couplings, quantum spins S would have mean-field and Curie–Weiss temperatures (S + 1)/S times as large as these classical ones.", "With a U the couplings and magnons may still be too strong. Classical spins order too low, which can hide that in the temperature.", "The remaining notes are on the crystal's structure and ground state.", "The gap in r²SCAN+U may be too narrow, but a U on Mo or W can also open a gap in a crystal that is really a metal.", "r²SCAN+U can choose the wrong magnetic order, or give one to a crystal that really has none.", "A U can give moments to a compound with one d electron that really has none, as it does the metal SrVO₃, and VO₂, whose ions really pair."], "caution": "The crystal's structure or ground state is in some doubt; see the notes after the results.", "values": {"curie_temperature_K": 48, "mean_field_temperature_K": 94, "curie_weiss_temperature_K": 94, "model_keeps_the_order": true, "magnon_bandwidth_meV": 99, "spin_wave_stiffness_meV_Å2": 65, "exchange_stiffness_pJ_per_m": 0.36, "mean_spins_with_what_they_induce_μB": {"Mo": 1.0}, "chief_couplings": [{"pair": "Mo–Mo", "distance_Å": 3.7, "neighbours": 2, "J_meV": 8.8}, {"pair": "Mo–Mo", "distance_Å": 3.75, "neighbours": 2, "J_meV": 3.4}, {"pair": "Mo–Mo", "distance_Å": 4.72, "neighbours": 1, "J_meV": 0.49}, {"pair": "Mo–Mo", "distance_Å": 5.26, "neighbours": 2, "J_meV": -0.43}, {"pair": "Mo–Mo", "distance_Å": 5.7, "neighbours": 1, "J_meV": 0.1}, {"pair": "Mo–Mo", "distance_Å": 5.72, "neighbours": 1, "J_meV": -0.06}, {"pair": "Mo–Mo", "distance_Å": 5.78, "neighbours": 1, "J_meV": 0.16}, {"pair": "Mo–Mo", "distance_Å": 5.9, "neighbours": 2, "J_meV": 0.28}, {"pair": "Mo–Mo", "distance_Å": 6.44, "neighbours": 2, "J_meV": -0.16}, {"pair": "Mo–Mo", "distance_Å": 7.5, "neighbours": 2, "J_meV": -0.1}]}, "structure": {"cell": {"a": 7.453, "b": 5.256, "c": 7.497, "beta": 101.06}, "sites": [["In", "4e", 0.1613, 0.2385, 0.3469], ["Mo", "4e", 0.3291, 0.748, 0.6679], ["O", "4e", 0.1026, 0.5738, 0.1884], ["O", "4e", 0.1954, 0.0547, 0.091], ["O", "4e", 0.3103, 0.6071, 0.9275], ["O", "4e", 0.4429, 0.1006, 0.7916]], "relaxed_in": "r²SCAN+U (U = 2.7 eV on Mo)", "starting_structure": "a calculated one from the Alexandria database"}, "ground_state": {"method": "r²SCAN+U", "program": "dft", "energy_above_hull_meV_per_atom": 26, "magnetic_order": "ferromagnetic"}, "notes_on_the_results": {"notes": ["They are fitted to E = −Σ J e·e over pairs of unit vectors, so a positive J favours parallel spins. There are 13 couplings, out to 7.5 Å, which take in those of longer bonds. Of the couplings, 3 are too small to tell from none, and taken as none. The fit has no separate term for one bond within that reach. The fit misses the energies by 0.05 meV per spin, where those energies span 25 meV per spin.", "All of one atom's couplings add up to: Mo +24.4 meV.", "In the model this order is stable against every small turn, so no spiral, canting or other order lies lower.", "The magnons are from linear spin-wave theory without anisotropy. Their stiffness is the geometric mean of three principal values that run from 31 to 97 meV Å².", "The remaining notes are on the crystal's structure and ground state.", "Another structure of this formula, one from Alexandria in space group Cmmm, lies 18 meV per atom below the crystal."]}, "run_times": {"this_property": ["r²SCAN+U single point, 3 runs (24 atoms, 32 k-points, spin-polarised): 22 to 46 s each on 4 vCPUs (AMD EPYC), summing to 1.7 min.", "r²SCAN+U single point, 20 runs (spin-polarised): from 12 s (24 atoms, 32 k-points) to 26 s (48 atoms, 18 k-points) on 16 vCPUs (AMD EPYC), summing to 6.3 min.", "UppASD, classical Heisenberg Monte Carlo temperature scan with the model's ground state and spin waves (4 spins and 32 couplings per cell, supercells of some thousands of spins): 18 s on 16 vCPUs (Intel Xeon).", "Together these used 1.9 vCPU-hours."]}}